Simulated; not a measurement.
{"formula": "Ti12NbSn3", "space_group": "Pmmm", "property": "orbital make-up of the electronic states", "method": {"name": "r²SCAN, with Löwdin's projections of the states", "program": "our DFT code", "known_error": "In our tests on 61 crystals, our DFT code and VASP agreed within 0.05 eV on a centre and 1 point on a share nine times in ten, but another choice of orbitals often changes a share by 10 to 60% of itself, and typically moves a centre by 0.1 eV, or by 0.3 for an early metal's d and 0.7 for a metal's p."}, "notes": ["Our DFT code projects the states on free atoms' orbitals, made orthogonal by Löwdin's method, and our own script averages over energy, so counts and shares are approximate.", "A shell's centre is the mean energy of the middle 80% of its filled states, over all its element's atoms, and its marks are the means around their 10% and 90% points. Its count includes its share of the bonds, so a formally empty shell has one too.", "Energies are from the Fermi level, and states are counted down to −17 eV. A shell may have gaps between its marks, so its centre is a mean and needn't be a level. Weight in a distant band can pull a mark far out, and the centre too.", "Densities of states are of both spins, and are converged to about 5%, except beside narrow peaks and in dips. Those at the Fermi level are averaged over about 0.1 eV, so beside a steep edge they take in its tail.", "The rest of the states lies in shells that aren't named, such as most elements' outer s, or in no orbital, as between the atoms. Most metals' empty p shells aren't projected on, so their neighbours' counts and shares take in part of that weight.", "These states are calculated without spin–orbit coupling, which would split Sn 5p.", "The remaining notes are on the crystal's structure and ground state.", "r²SCAN can give a metal moments that are too large, or that the real one lacks, and can choose the wrong order."], "caution": "The crystal's structure or ground state is in some doubt; see the notes after the results.", "values": {"filled_shells": {"Ti 3d": {"electrons_per_atom": 2.9, "centre_eV": -1.19, "lower_mark_eV": -3.1, "upper_mark_eV": -0.2}, "Nb 4d": {"electrons_per_atom": 4.5, "centre_eV": -1.43, "lower_mark_eV": -2.6, "upper_mark_eV": -0.5}, "Sn 5s": {"electrons_per_atom": 1.4, "centre_eV": -8.27, "lower_mark_eV": -8.9, "upper_mark_eV": -5.7}, "Sn 5p": {"electrons_per_atom": 3.4, "centre_eV": -3.03, "lower_mark_eV": -4.6, "upper_mark_eV": -1.2}}, "states_at_the_fermi_level_per_eV_per_atom": 0.98, "mean_states_per_eV_per_atom_in_ranges_from_the_fermi_level": {"−1.5 to 0 eV": 1.26, "−0.3 to 0 eV": 1.22, "0 to 0.3 eV": 0.9, "0 to 1.5 eV": 1.0}, "shares_at_the_fermi_level_percent": {"Ti 3d": 82, "Nb 4d": 4, "Sn 5p": 3, "the rest": 10}, "states_at_the_fermi_level_per_eV_per_atom_of_its_element": {"Ti 3d": 1.07, "Nb 4d": 0.61, "Sn 5s": 0.015, "Sn 5p": 0.17}}, "structure": {"cell": {"a": 5.246, "b": 5.28, "c": 10.382}, "sites": [["Ti", "2i", 0.2529, 0, 0], ["Ti", "2j", 0.2519, 0, 0.5], ["Ti", "2r", 0, 0.5, 0.1249], ["Ti", "2r", 0, 0.5, 0.3794], ["Ti", "4v", 0.5, 0.2498, 0.2411], ["Nb", "1f", 0.5, 0.5, 0], ["Sn", "1h", 0.5, 0.5, 0.5], ["Sn", "2q", 0, 0, 0.252]], "relaxed_in": "r²SCAN", "starting_structure": "a calculated one from the Alexandria database"}, "ground_state": {"method": "r²SCAN", "program": "our DFT code", "energy_above_hull_meV_per_atom": 30, "magnetic_order": "ferrimagnetic", "kind_of_order_is_decided_in_this_method": false}, "notes_on_the_results": {"notes": ["Within 1.5 eV of the Fermi level the density of states, per eV and atom and averaged over about 0.1 eV, is highest (1.39) at −1.45 eV. Within 1.5 eV of the Fermi level it is lowest (0.83) at the upper end of that range.", "The remaining notes are on the crystal's structure and ground state.", "The magnetic order is undecided, since the lowest states are too close to rank with confidence."]}, "run_times": {"this_property": ["Our DFT code, r²SCAN single point with density of states (16 atoms, 196 k-points, 1,183-point k-mesh for the density of states, spin-polarised): 94 s on 16 vCPUs (AMD EPYC)."]}}